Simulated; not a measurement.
{"formula": "C17H15N3OS", "space_group": "P-1", "property": "relaxed structure and formation energy", "method": {"name": "r²SCAN+rVV10", "program": "dft", "known_error": "On molecular and organic crystals with hydrogen in our tests, none with a Hubbard U, it put 14 formation energies 0.1 eV per atom below their measured enthalpies, and made volumes 5% too small, on average. Its competing phases and elements may have used any of our builds. Put on one zero, their energies agreed within 0.13 meV per atom in nine of ten, but about one magnetic run in fifty ended in another state."}, "notes": ["The hull is built from a list of measured and predicted phases of these elements, in the same method. Most of those were relaxed by a learned potential and then loosely by DFT, which in a few left the potential's cell as it was.", "The formation energy leaves out zero-point energy, which matters with so much hydrogen.", "The cohesive energy is relative to free atoms, and not to free molecules.", "An organic compound can lie far above the hull and still keep, since its bonds change only over high barriers.", "The groups are judged by their atoms' distances, and leave out bonds to metals.", "A label such as C1 counts that element's sites, in the structure's order.", "The formation energy is relative to graphite, H₂ molecules, O₂ molecules, N₂ molecules and orthorhombic S₈.", "Our list of phases has no other structure of this formula, so none was compared.", "In a crystal of molecules, the gap in r²SCAN+rVV10 was typically 35 to 45% narrower than by G₀W₀ in our tests."], "structure": {"cell": {"a": 7.392, "b": 8.185, "c": 12.571, "alpha": 86.15, "beta": 84.4, "gamma": 64.02}, "sites": [["C", "2i", -0.0002, 0.1432, 0.1268], ["C", "2i", 0.0099, 0.2794, 0.0469], ["C", "2i", 0.0852, 0.9556, 0.7247], ["C", "2i", 0.1384, 0.1134, 0.5615], ["C", "2i", 0.1783, 0.9499, 0.6181], ["C", "2i", 0.2161, 0.1155, 0.4572], ["C", "2i", 0.2784, 0.3341, 0.7446], ["C", "2i", 0.3001, 0.2806, 0.2776], ["C", "2i", 0.3069, 0.4292, 0.2201], ["C", "2i", 0.3036, 0.7875, 0.5681], ["C", "2i", 0.3382, 0.9524, 0.404], ["C", "2i", 0.3824, 0.7895, 0.4636], ["C", "2i", 0.4126, 0.1029, 0.2407], ["C", "2i", 0.4245, 0.4063, 0.1241], ["C", "2i", 0.4641, 0.7677, 0.9142], ["C", "2i", 0.4696, 0.9167, 0.8563], ["C", "2i", 0.4974, 0.777, 0.2428], ["H", "2i", 0.0389, 0.2408, 0.5987], ["H", "2i", 0.0694, 0.215, 0.9703], ["H", "2i", 0.1061, 0.3382, 0.0716], ["H", "2i", 0.1405, 0.6109, 0.9622], ["H", "2i", 0.19, 0.2615, 0.7758], ["H", "2i", 0.2149, 0.5653, 0.2493], ["H", "2i", 0.2239, 0.4613, 0.7867], ["H", "2i", 0.2485, 0.369, 0.6608], ["H", "2i", 0.3393, 0.6591, 0.6109], ["H", "2i", 0.3667, 0.793, 0.9876], ["H", "2i", 0.379, 0.0503, 0.8879], ["H", "2i", 0.4278, 0.5246, 0.0814], ["H", "2i", 0.4125, 0.7015, 0.2736], ["H", "2i", 0.4803, 0.6607, 0.4281], ["H", "2i", 0.4668, 0.8061, 0.1588], ["O", "2i", 0.1085, 0.7986, 0.7782], ["N", "2i", 0.0283, 0.9025, 0.2189], ["N", "2i", 0.0832, 0.9677, 0.1222], ["N", "2i", 0.4064, 0.9511, 0.2966], ["S", "2i", 0.1345, 0.3294, 0.3929]], "relaxed_in": "r²SCAN+rVV10", "before_relaxation": {"source": "a measured one from the Crystallography Open Database", "space_group": "P-1", "cell": {"a": 7.675, "b": 8.291, "c": 12.947, "alpha": 84.87, "beta": 82.57, "gamma": 63.7}, "sites": [["C", "2i", 0.0034, 0.132, 0.1301], ["C", "2i", 0.0164, 0.2672, 0.0507], ["C", "2i", 0.0832, 0.965, 0.7238], ["C", "2i", 0.1347, 0.1171, 0.5593], ["C", "2i", 0.1766, 0.9577, 0.6182], ["C", "2i", 0.2113, 0.1169, 0.4571], ["C", "2i", 0.2937, 0.3351, 0.7406], ["C", "2i", 0.2961, 0.2773, 0.2776], ["C", "2i", 0.3024, 0.423, 0.2186], ["C", "2i", 0.3039, 0.7971, 0.572], ["C", "2i", 0.3358, 0.9546, 0.4079], ["C", "2i", 0.3826, 0.796, 0.4696], ["C", "2i", 0.4107, 0.1006, 0.2443], ["C", "2i", 0.4188, 0.3993, 0.1253], ["C", "2i", 0.468, 0.773, 0.9088], ["C", "2i", 0.4715, 0.9198, 0.8496], ["C", "2i", 0.4902, 0.7762, 0.2508], ["H", "2i", 0.053, 0.2264, 0.5898], ["H", "2i", 0.0748, 0.2102, 0.9855], ["H", "2i", 0.0952, 0.3184, 0.0728], ["H", "2i", 0.1122, 0.6394, 0.9578], ["H", "2i", 0.2227, 0.2728, 0.7766], ["H", "2i", 0.2269, 0.5388, 0.2423], ["H", "2i", 0.2512, 0.4493, 0.7713], ["H", "2i", 0.27, 0.3537, 0.6685], ["H", "2i", 0.3367, 0.689, 0.6103], ["H", "2i", 0.3891, 0.7908, 0.9716], ["H", "2i", 0.393, 0.0351, 0.8734], ["H", "2i", 0.421, 0.498, 0.086], ["H", "2i", 0.4217, 0.7064, 0.2811], ["H", "2i", 0.4693, 0.6867, 0.4408], ["H", "2i", 0.4693, 0.7984, 0.1776], ["O", "2i", 0.106, 0.8087, 0.7775], ["N", "2i", 0.0266, 0.8956, 0.2227], ["N", "2i", 0.0841, 0.96, 0.1262], ["N", "2i", 0.4035, 0.9503, 0.3018], ["S", "2i", 0.1276, 0.3264, 0.389]]}}, "values": {"formation_energy_eV_per_atom": -0.037, "energy_above_hull_meV_per_atom": 220, "cohesive_energy_eV_per_atom": 5.07, "band_gap_eV": 2.09, "gap_is_direct": false, "least_direct_gap_eV": 2.14, "density_g_per_cm3": 1.51, "volume_Å3_per_atom": 9.19, "magnetic_order": "none", "covalent_groups_of_non_metals_per_formula_unit": {"C17H15N3OS": 1}, "dimensions_of_bonding": 0, "is_polar": false, "nearest_neighbours_Å": {"C–H": 1.08, "C–N": 1.29, "C–O": 1.36, "C–C": 1.38, "C–S": 1.75}, "neighbours": {"C1 and C3": "1 N at 1.29 to 1.30 Å, 1 O at 1.36 Å and 1 C at 1.44 to 1.47 Å", "C2 and C7": "3 H at 1.09 Å and 1 C at 1.47 to 1.52 Å", "C4, C9, C10, C12, C14, C15 and C16": "1 H at 1.08 to 1.09 Å and 2 C at 1.38 to 1.41 Å (C–C–C 119 to 122°)", "C5": "3 C (1 at 1.39, 1 at 1.40 and 1 at 1.44 Å)", "C6 and C8": "2 C at 1.38 to 1.41 Å (121° apart) and 1 S at 1.75 Å", "C11 and C13": "1 N at 1.39 to 1.40 Å and 2 C at 1.40 to 1.41 Å", "C17": "2 H at 1.09 Å (105° apart), 1 N at 1.46 Å and 1 C at 1.52 Å (N–C–C 115°)", "H1, H2, H3, H4, H5, H6, H7, H8, H9, H10, H11, H12, H13, H14 and H15": "1 C at 1.08 to 1.09 Å", "O": "2 C at 1.36 Å (103° apart)", "N1 and N2": "1 C at 1.29 to 1.30 Å and 1 N at 1.39 Å (C–N–N 106 to 107°)", "N3": "3 C (1 at 1.39, 1 at 1.40 and 1 at 1.46 Å)", "S": "2 C at 1.75 Å (102° apart)"}, "lowest_mixture_of_other_formulas": [{"formula": "C", "share_of_atoms": 0.446}, {"formula": "(NH4)2S", "space_group": "Fm-3m", "share_of_atoms": 0.297, "formation_energy_eV_per_atom": -0.377, "structure_is_from": "OQMD"}, {"formula": "NH3·H2O", "space_group": "Pbca", "share_of_atoms": 0.189, "formation_energy_eV_per_atom": -0.675}, {"formula": "CH4", "space_group": "I-43m", "share_of_atoms": 0.068, "formation_energy_eV_per_atom": -0.258, "structure_is_from": "the Materials Project"}], "energy_above_that_mixture_meV_per_atom": 220}, "measured": ["Measured at an unlisted temperature: a = 7.675 Å, b = 8.291 Å, c = 12.947 Å, α = 84.87°, β = 82.57° and γ = 63.70° (Pan et al., Acta Crystallographica E, 2012; COD 2233896). The relaxed volume is 7.1% smaller. In the measured cell, the relaxed fractional coordinates put every atom but H within 0.13 Å of its measured place, and every H within 0.31 Å. A measured place of H is often rough, above all where it was found with X-rays, which hardly see H and put it too near the atom that it is bonded to."], "notes_on_the_results": {"notes": ["DFT reaches this structure both by itself and after a learned potential has taken the relaxation's first steps. No distortion of lower symmetry was looked for, except any that an order of spins or orbitals brings, so the crystal may be unstable against one.", "Its volume ends 7% smaller than in the measured structure from which it began. The calculation leaves out thermal and zero-point expansion.", "The strongest bonds, judged by their lengths, form separate C₁₇H₁₅ON₃S groups, and the shortest contact between those is H–H at 2.19 Å. Between atoms other than H it is C–O at 3.18 Å.", "No moments survive from a start with parallel spins.", "The band gap is indirect, from Γ to the zone-boundary point k = (0.5, 0, 0.5). The least direct gap lies at a point near k = (0.41, 0.47, 0). Here k is in the reciprocal axes of the conventional cell."]}, "run_times": {"relaxation_and_ground_state": ["The learned potential PET-MAD, first guess at the structure, which DFT may not use (74 atoms): 87 s on 4 vCPUs (AMD EPYC).", "r²SCAN+rVV10 single point, 2 runs (74 atoms, 18 k-points, spin-polarised): 17 to 50 s each on 16 vCPUs.", "r²SCAN+rVV10 relaxation, 4 runs (74 atoms): from 10 s (18 k-points, 2 steps) to 74 s (18 k-points, 15 steps) on 16 vCPUs, summing to 3.0 min.", "r²SCAN+rVV10 single point with band energies, 3 runs (74 atoms, 18 k-points): from 21 s (bands at 15 k-points) to 60 s (bands at 65 k-points) on 16 vCPUs (Intel Xeon), summing to 1.9 min.", "Together these used 1.7 vCPU-hours."]}}